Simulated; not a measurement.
{"formula": "La2NBr2F", "space_group": "Ibam", "property": "point defect", "of": {"defect": "O on F's site"}, "method": {"name": "r²SCAN supercell at one k-point, searched from several starting structures in PBEsol, relaxed in VASP, given its energies by single points in our DFT code, corrected for its size, and set against HSE06's band edges", "program": "VASP 6.6.1 for the supercells' structures, with our DFT code for their energies, our DFT code for the band edges and the permittivity, and pydefect 0.10.1 for the correction", "known_error": "Twenty-four acceptors' levels were 0.26 eV from measured ones on average, and mostly too deep, and localised holes were up to 0.8 eV too deep; formation energies were 0.5 eV off for Schottky and Frenkel pairs, nearly all in halides, and a like calculation of neutral oxygen vacancies was 0.8 eV off. All those tests but the oxygen vacancies' had VASP's energies for the supercells, and not our DFT code's. The cells weren't relaxed again in our DFT code, which would usually change the energies only slightly."}, "notes": ["Charges from +1 to −1 were calculated, in a supercell of 60 atoms whose images lie 12.0 Å apart. There, at one mean-value k-point, away from Γ, VASP relaxed eight defect structures with PBEsol, and then, with r²SCAN, the best at each charge that the defect held. A relaxation stops, often at its first step in the second functional, once it is predicted to gain under 4 meV more in the first or 8 meV in the second, and that gain is counted. One that runs out of steps may have up to 50 meV left. The size correction (after Kumagai and Oba) uses a static permittivity of 12.2 to 18.1 by axis.", "The remaining notes are on the crystal's structure and ground state.", "The gap of a halide in r²SCAN is typically 25 to 35% too narrow, by our tests."], "caution": "Some of these results are doubtful; see the notes after them.", "values": {"host_band_gap_eV": 3.76, "stable_charges": [0, -1], "further_charges_may_be_stable": true, "transition_levels": [{"charges": "0/-1", "above_valence_band_eV": 0.81, "below_conduction_band_eV": 2.95, "kind": "hole localised at the defect"}], "formation_energy_with_fermi_level_at_valence_band_top_eV": {"0": 1.67, "-1": 2.48}, "formation_energy_with_fermi_level_in_mid_gap_eV": 0.6, "growth_for_these_energies": {"favours_the_defect": "most", "chemical_potentials_from_elements_at_0_K_eV": {"O": -4.95, "F": -5.63}, "in_equilibrium_with": ["N₂ gas at 1000 K and 1 bar", "solid La₃N₂Br₃ from our own calculations", "solid LaOBr from the Materials Project"]}, "unpaired_electrons": {"0": 1, "-1": 0}}, "structure": {"cell": {"a": 6.016, "b": 14.862, "c": 5.983}, "sites": [["La", "8j", 0.2154, 0.0838, 0], ["N", "4a", 0, 0, 0.25], ["Br", "8j", 0.2323, 0.3193, 0], ["F", "4b", 0.5, 0, 0.25]], "relaxed_in": "r²SCAN", "starting_structure": "a calculated one, made by putting other elements into a structure from the Materials Project or the Crystallography Open Database and relaxing it with the learned potential PET-OMat"}, "ground_state": {"method": "r²SCAN", "program": "our DFT code", "energy_above_hull_meV_per_atom": 0, "magnetic_order": "none"}, "notes_on_the_results": {"notes": ["Aligned by the mean electrostatic potential, HSE06's valence-band top lies 0.42 eV below r²SCAN's, and its conduction-band bottom 0.27 eV above r²SCAN's, whose gap is 3.07 eV with the supercell's settings. Unless it is said below, a deep level stays put while those edges move, so its depth changes by that edge's shift.", "The formation energies and levels are from single points in our DFT code with r²SCAN, at the same k-point, on the structures that VASP relaxed: the perfect cell's and the defect's at charges of 0 and −1, and also as the trapped hole distorts it. The elements' energies are our DFT code's too, as the chemical potentials are. The structures, the spins, the orbitals that decide which states count and the relaxation that follows a capture are VASP's. So are r²SCAN's own gap and band edges above, and the energy by which the perfect crystal traps a carrier, which therefore compares only roughly with the energies here.", "At the level (0/−1) the hole is localised on a pair of N that were 2.99 Å apart. Its energy is taken from the orbital that it empties, in the distorted cell with that orbital filled, since r²SCAN would spread it out, and moves with the valence-band top from r²SCAN to HSE06. In our tests holes that spread this far over their neighbours came out 0.2 to 0.3 eV too deep in a cell of the usual size. It isn't known whether the defect can turn positive, since no starting structure put a second hole into the first one's distortion.", "At a charge of −1, it has 4 La at 2.44 Å, 2 N at 3.01 Å and 2 F at 3.04 Å, where F had 4 La at 2.59 Å, 2 F at 2.99 Å and 2 N at 3.01 Å. At a charge of 0 the defect has the localised hole. It is shared by two N, which close from 2.99 to 2.80 Å and hold 28% of its orbital each.", "The following capture's numbers are only for information, and aren't settled, since the carrier is loosely trapped, and in GaN such a one's emission came out 0.8 eV too low. At a charge of 0 the defect can capture an electron from the conduction-band bottom, which frees 2.95 eV. The atoms then move, by 2.8 amu^½ Å in mass-weighted distance, and give 0.79 eV to phonons, so the emission peaks at 2.16 eV. Of that relaxation, 0.26 eV is the correction for the cell's size, mostly for the ions' polarisation beyond it. The motion and its forces are only those within the cell. By the forces that set off that motion, the phonons' mean energy is 43 meV, and so the Huang–Rhys factor is 19. That makes the band 0.43 eV wide at half its height in the cold, and 0.53 eV at 300 K. The two states' parabolas cross 1.5 eV up, which is the classical barrier to capture without light. Any error in HSE06's gap passes into these energies.", "Much of the conduction-band bottom lies on La, whose 4f levels r²SCAN misplaces, so the defect's levels are less sure than usual.", "By this method a hole also traps itself in the perfect crystal, by 0.53 eV, so no more than the rest of its depth binds it to the defect.", "Br₂, F₂, N₂ and O₂ are taken as no richer than at 1000 K and 1 bar, and all else is at 0 K. With the Fermi level less than 1.29 eV below the conduction-band bottom its energy is below zero, so it would form until it had pushed the Fermi level back.", "Only the nearest neighbours are listed, so longer bonds may be left out. HSE06 often makes so wide a gap too narrow, by a few tenths of an eV or, in the widest, by over 2 eV, so levels may lie further from one edge or both than is given, and one just inside the true gap may be missed. The edges' error also passes into the formation energies of charged states, and of those with a shallow or localised carrier."]}, "run_times": {"this_property": ["Our DFT code, r²SCAN single point (12 atoms, 32 k-points): 9 s on 4 vCPUs (Intel Xeon).", "Our DFT code, HSE06 single point with band energies (12 atoms, 32 k-points, bands at 1 k-point): 82 s on 16 vCPUs (Intel Xeon).", "Our DFT code, r²SCAN single point with band energies (12 atoms, 64 k-points, bands at 4 k-points): 17 s on 4 vCPUs (Intel Xeon).", "Our DFT code, r²SCAN DFPT Γ-point phonons, permittivity and Born charges with their ground state (12 atoms, 32 k-points, further k-points of its own for the field's response): 37 s on 16 vCPUs (Intel Xeon).", "pydefect, finite-size charge corrections, 12 runs: 1 to 3 s each on 4 vCPUs (AMD EPYC), summing to 28 s.", "Our DFT code, r²SCAN single point, 4 runs (60 atoms, 1 k-point): from 30 s (charged cell) to 73 s (spin-polarised) on 4 vCPUs (Intel Xeon), summing to 3.3 min.", "Our DFT code, r²SCAN single point with band energies (12 atoms, 64 k-points, bands at 15 k-points): 17 s on 4 vCPUs (Intel Xeon).", "Its runs, timed or not, include those on the perfect crystal, and any on an element, but not those behind its hull of competing phases."]}}